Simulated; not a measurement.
{"formula": "LiNH2", "space_group": "I-4", "property": "infrared spectrum", "method": {"name": "r²SCAN, from the harmonic vibrations at Γ and the Born charges", "program": "dft", "known_error": "In our tests of r²SCAN on 200 measured infrared and Raman lines of 41 crystals, half of the frequencies were within 1.6% and nine in ten within 7%, soft ones worst, but no intensity was compared with a measurement."}, "notes": ["By symmetry, the optical modes are 10A, seen in Raman spectra alone; and 11B + 12E, seen in both Raman and infrared spectra.", "Only a few kinds of bond are examined in naming a mode's motion, so it may also stretch others.", "The lines are at their harmonic, transverse frequencies. Stability away from Γ wasn't calculated. Intensities are areas, averaged over directions and for a mole of the formula as it's written. A relative one has the largest as 100, and is null where symmetry forbids the line. Brackets give the direction of the field that is absorbed. Only the main shares of the kinetic energy are given.", "Harmonic stretches of bonds to H lie several per cent above the real ones.", "The remaining notes are on the crystal's structure and ground state.", "The gap in r²SCAN is typically 20 to 30% too narrow, by our tests."], "caution": "The crystal's structure or ground state is in some doubt; see the notes after the results.", "values": {"infrared_active_lines": 23, "strongest_line_cm-1": 402, "its_intensity_km_per_mol": 408, "total_intensity_km_per_mol": 960, "highest_polar_longitudinal_frequency_cm-1": 3508, "lines": [{"frequency_cm-1": 118, "symmetry": "E (⊥ c)", "relative_intensity": 0, "raman_active": true, "kinetic_energy": "H 49%, N 32%, Li 18%"}, {"frequency_cm-1": 214, "symmetry": "B (∥ c)", "relative_intensity": 2, "raman_active": true, "kinetic_energy": "N 49%, H 29%, Li 21%", "motion": "shifts NH₂ groups"}, {"frequency_cm-1": 245, "symmetry": "A", "relative_intensity": null, "raman_active": true, "kinetic_energy": "N 79%, H 21%", "motion": "shifts NH₂ groups"}, {"frequency_cm-1": 251, "symmetry": "E (⊥ c)", "relative_intensity": 6, "raman_active": true, "kinetic_energy": "Li 47%, N 38%, H 15%"}, {"frequency_cm-1": 271, "symmetry": "E (⊥ c)", "relative_intensity": 10, "raman_active": true, "kinetic_energy": "N 50%, Li 32%, H 18%"}, {"frequency_cm-1": 293, "symmetry": "A", "relative_intensity": null, "raman_active": true, "kinetic_energy": "N 63%, Li 20%, H 17%", "motion": "shifts NH₂ groups"}, {"frequency_cm-1": 304, "symmetry": "E (⊥ c)", "relative_intensity": 16, "raman_active": true, "kinetic_energy": "Li 40%, N 33%, H 27%"}, {"frequency_cm-1": 307, "symmetry": "B (∥ c)", "relative_intensity": 22, "raman_active": true, "kinetic_energy": "N 51%, Li 43%"}, {"frequency_cm-1": 336, "symmetry": "E (⊥ c)", "relative_intensity": 8, "raman_active": true, "kinetic_energy": "Li 43%, N 32%, H 25%"}, {"frequency_cm-1": 344, "symmetry": "A", "relative_intensity": null, "raman_active": true, "kinetic_energy": "N 81%", "motion": "shifts NH₂ groups"}, {"frequency_cm-1": 348, "symmetry": "B (∥ c)", "relative_intensity": 2, "raman_active": true, "kinetic_energy": "N 46%, H 42%"}, {"frequency_cm-1": 357, "symmetry": "B (∥ c)", "relative_intensity": 7, "raman_active": true, "kinetic_energy": "N 52%, Li 27%, H 21%", "motion": "shifts NH₂ groups"}, {"frequency_cm-1": 383, "symmetry": "A", "relative_intensity": null, "raman_active": true, "kinetic_energy": "Li 44%, N 35%, H 20%"}, {"frequency_cm-1": 402, "symmetry": "E (⊥ c)", "relative_intensity": 100, "raman_active": true, "kinetic_energy": "Li 55%, N 25%, H 20%"}, {"frequency_cm-1": 434, "symmetry": "A", "relative_intensity": null, "raman_active": true, "kinetic_energy": "H 76%, Li 17%", "motion": "turns NH₂ groups"}, {"frequency_cm-1": 441, "symmetry": "B (∥ c)", "relative_intensity": 26, "raman_active": true, "kinetic_energy": "Li 63%, H 25%"}, {"frequency_cm-1": 475, "symmetry": "B (∥ c)", "relative_intensity": 8, "raman_active": true, "kinetic_energy": "Li 73%, H 24%"}, {"frequency_cm-1": 532, "symmetry": "A", "relative_intensity": null, "raman_active": true, "kinetic_energy": "H 90%", "motion": "turns NH₂ groups"}, {"frequency_cm-1": 535, "symmetry": "E (⊥ c)", "relative_intensity": 4, "raman_active": true, "kinetic_energy": "Li 62%, H 35%"}, {"frequency_cm-1": 582, "symmetry": "E (⊥ c)", "relative_intensity": 4, "raman_active": true, "kinetic_energy": "H 52%, Li 44%"}, {"frequency_cm-1": 636, "symmetry": "B (∥ c)", "relative_intensity": 4, "raman_active": true, "kinetic_energy": "H 95%", "motion": "turns NH₂ groups"}, {"frequency_cm-1": 691, "symmetry": "A", "relative_intensity": null, "raman_active": true, "kinetic_energy": "H 85%", "motion": "turns NH₂ groups"}, {"frequency_cm-1": 695, "symmetry": "E (⊥ c)", "relative_intensity": 0, "raman_active": true, "kinetic_energy": "H 69%, Li 29%", "motion": "turns NH₂ groups"}, {"frequency_cm-1": 741, "symmetry": "B (∥ c)", "relative_intensity": 0, "raman_active": true, "kinetic_energy": "H 68%, Li 27%", "motion": "turns NH₂ groups"}, {"frequency_cm-1": 1518, "symmetry": "E (⊥ c)", "relative_intensity": 8, "raman_active": true, "kinetic_energy": "H 92%", "motion": "bends NH₂ groups"}, {"frequency_cm-1": 1572, "symmetry": "B (∥ c)", "relative_intensity": 6, "raman_active": true, "kinetic_energy": "H 92%", "motion": "bends NH₂ groups"}, {"frequency_cm-1": 1591, "symmetry": "A", "relative_intensity": null, "raman_active": true, "kinetic_energy": "H 93%", "motion": "bends NH₂ groups"}, {"frequency_cm-1": 3426, "symmetry": "E (⊥ c)", "relative_intensity": 1, "raman_active": true, "kinetic_energy": "H 95%", "motion": "stretches N–H symmetrically"}, {"frequency_cm-1": 3429, "symmetry": "A", "relative_intensity": null, "raman_active": true, "kinetic_energy": "H 95%", "motion": "stretches N–H symmetrically"}, {"frequency_cm-1": 3430, "symmetry": "B (∥ c)", "relative_intensity": 0, "raman_active": true, "kinetic_energy": "H 95%", "motion": "stretches N–H symmetrically"}, {"frequency_cm-1": 3498, "symmetry": "E (⊥ c)", "relative_intensity": 0, "raman_active": true, "kinetic_energy": "H 92%", "motion": "stretches N–H antisymmetrically"}, {"frequency_cm-1": 3506, "symmetry": "A", "relative_intensity": null, "raman_active": true, "kinetic_energy": "H 92%", "motion": "stretches N–H antisymmetrically"}, {"frequency_cm-1": 3508, "symmetry": "B (∥ c)", "relative_intensity": 0, "raman_active": true, "kinetic_energy": "H 92%", "motion": "stretches N–H antisymmetrically"}]}, "structure": {"cell": {"a": 4.942, "c": 10.257}, "sites": [["Li", "2a", 0, 0, 0], ["Li", "2c", 0, 0.5, 0.25], ["Li", "4e", 0, 0, 0.2435], ["N", "8g", 0.2309, 0.255, 0.1341], ["H", "8g", 0.0836, 0.3325, 0.6248], ["H", "8g", 0.1099, 0.7292, 0.4412]], "relaxed_in": "r²SCAN", "starting_structure": "a measured one, of the deuterated compound, from the Crystallography Open Database"}, "measured": ["The measured highest Raman-active phonon that isn't an LO mode is 3324 cm⁻¹, by Raman spectroscopy, on a powder (Makepeace et al., Physical Chemistry Chemical Physics, 2021).", "A measured frequency includes anharmonicity, which a harmonic one leaves out, and a mode that the measurement doesn't see can lie higher."], "ground_state": {"method": "r²SCAN", "program": "dft", "energy_above_hull_meV_per_atom": 0, "magnetic_order": "none"}, "notes_on_the_results": {"notes": ["The Born charges, as means over directions and each element's atoms, are 0.91 for Li, −1.20 for N and 0.14 for H. A line's dipole needn't follow from the mean Born charges, since their principal values run from −1.55 to −0.98 for N.", "The remaining notes are on the crystal's structure and ground state.", "Only estimates put some other structures of this formula higher, so one may still be lower. They rest partly on a stored DFT result in the DFT code's r²SCAN+rVV10, shifted by a fit to the scale of the DFT code's r²SCAN, and partly on structures that a learned potential relaxed, and DFT didn't."]}, "run_times": {"this_property": ["r²SCAN DFPT Γ-point phonons, permittivity and Born charges with their ground state (16 atoms, 75 k-points, further k-points of its own for the field's response): 13 s on 16 vCPUs (AMD EPYC)."]}}